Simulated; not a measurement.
{"material": "anatase TiO₂ with 1 Bi for Ti and 1 F for O in 8 formula units, in the lowest arrangement found, stress-free", "wanted": "its permittivity, soft modes and gap, as a capacitor's dielectric", "series": ["anatase TiO₂ with 1 M for Ti and 1 F for O in 8 formula units, in the lowest arrangement found, stress-free: M changes", "anatase TiO₂ with 1 Bi for Ti in 8 formula units, made neutral, in the lowest arrangement found, stress-free: what makes it neutral changes", "anatase TiO₂ with n times 1 Bi for Ti and 1 F for O, in the lowest arrangement found, stress-free: the share changes"], "method": "Plane-wave PAW DFT in VASP 6.6.1 (a patched build, r10), at 0 K and without spin, in a neutral periodic cell, Ti₇BiO₁₅F. It has a cutoff of 600 eV, mostly the GW potentials, a correction for Pulay stress, and 8 k-points, moved a quarter of a step off Γ. The learned potential PET-MAD relaxed all 5 distinct arrangements of the added and missing atoms. It then searched for distortions from 184 shaken starts, and PBEsol relaxed its lowest minimum. The arrangements had two searches, of which the second and longer favoured symmetric ones, and replaced the first only if PBEsol put it 3 meV per formula unit lower. Each functional relaxed the atoms and the lattice itself, and went on downhill wherever a vibration at Γ was unstable, alone or with a strain, whose stiffness was taken from the learned potential. So only distortions with this cell's period were tried. Force constants are by central differences: along all 69 directions in PBEsol, and along the soft and polar ones (17 in r²SCAN+rVV10 and 17 in the LDA) in the others, with PBEsol's between the rest. Optical permittivities and Born charges are by perturbation theory, which VASP doesn't have for meta-GGAs. So each permittivity that is labelled r²SCAN+rVV10 has that functional's structure and forces, but PBEsol's optical part and Born charges on that structure. For fields of 1 MV/cm, the atoms are relaxed at fixed strain under the field's forces on their zero-field Born charges, with the symmetry that the field leaves. Gaps are on a finer mesh through Γ. A hybrid's is for the r²SCAN+rVV10 structure, as PBEsol's gap there plus the hybrid's change from it on a coarse mesh. The dielectric-dependent hybrid is PBE0 with its share of exact exchange set to 1 over PBEsol's mean optical permittivity there.", "definitions": "Permittivities are relative and at fixed strain, for one domain with classical ions at 0 K, and have no part from moving walls, hopping defects or carriers. a, b and c are the conventional axes of the ideal anatase structure, as this cell deforms them. Where it shears them, values along a, b and c are along the three perpendicular directions that lie nearest to them. A mean is a third of the trace. A numerical range is for every force constant being 0.1 eV/Å² stiffer or softer, and a permittivity is given as over a value where a direction that carries a dipole is too flat to resolve. The permittivity between two fields is the change in electric displacement over the change in field, each applied to the relaxed cell. An axis's soft mode is the lowest transverse vibration that gives at least a tenth of the ions' permittivity along it, or else the one that gives most. Where several give about a tenth, a slight change in the forces can change which that is. A negative frequency is an imaginary one. A polar distortion is one that allows a polarisation which the ions on their ideal sites wouldn't, and may be only a dopant's off-centring. Shifts are from the nearest ideal sites, less the anions' mean shift. Their polarisation has no part from the electrons, and includes that of the atoms that move around a dopant or vacancy, which isn't ferroelectricity. Space groups hold within 0.012 Å, and coordinations are Hoppe's effective ones. A cell's framework is the bonds of the cations on Ti's sites, up to 1.3 times each one's mean length. The cell counts as its phase while it keeps most of the ideal framework's bonds, gains few others, and keeps roughly its shape, so it may be tilted, distorted, or rebuilt around a dopant.", "known_errors": ["Against measurements, where the first method is judged by marks that were set beforehand. In these checks alone, a cell with any polar distortion counts as having a 1/ε of 0, since none of the measured crystals is ferroelectric.", "1/ε of rutile, anatase, SnO₂ and GeO₂ at room temperature, in r²SCAN+rVV10, PBEsol and the LDA: 7 values are off by a mean 27%, 31% and 21%, or with signs −23%, −31% and −19% (mark 20%). That misses.", "1/ε of rutile, titanates and BaZrO₃ under 50 K, in r²SCAN+rVV10, PBEsol and the LDA: 6 values are off by a mean 32%, 49% and 31%, or with signs −27%, −49% and −2.7% (mark 20%). That misses.", "1/ε between undoped oxides or their axes, in r²SCAN+rVV10, PBEsol and the LDA: 20 changes are off by 23%, 24% and 26% of their mean size (mark 50%); the sign is right in 20, 20 and 20 of 20 (mark 80%). That passes. Scored again afterwards, with each polar cell's own permittivity: 20 changes are off by 24%, 26% and 26% of their mean size; the sign is right in 20, 19 and 20 of 20.", "1/ε with doping or alloying, in rutile, perovskites and MgO, where Al in rutile has only a sign, in r²SCAN+rVV10, PBEsol and the LDA: 7 changes are off by 132%, 122% and 136% of their mean size (mark 50%); the sign is right in 8, 5 and 7 of 10 (mark 80%). That misses. Scored again afterwards, with each polar cell's own permittivity: 7 changes are off by 62%, 72% and 63% of their mean size; the sign is right in 8, 6 and 7 of 10.", "SrTiO₃'s permittivity between ±1 MV/cm at room temperature, from a fit that is probably extrapolated, and which of two directions in rutile a field lowers more, in r²SCAN+rVV10, PBEsol and the LDA: 1 value is off by 39%, 54% and 17%, or with signs 39%, 54% and 17% (mark 30%); the sign is right in 1, 1 and 1 of 1 (mark 100%). That misses.", "Undoped oxides' soft modes at room temperature, in r²SCAN+rVV10, PBEsol and the LDA: 11 values are off by a mean 17%, 27% and 15%, or with signs −14%, −27% and −9% (mark 15%). That misses.", "Undoped oxides' lattice constants at room temperature, in r²SCAN+rVV10, PBEsol and the LDA: 12 values are off by a mean 0.2%, 0.3% and 1.2%, or with signs −0.2%, −0.3% and −1.2% (mark 0.5%). That passes.", "Undoped oxides' optical permittivity, which for the first method is PBEsol's on its structure, in r²SCAN+rVV10, PBEsol and the LDA: 7 values are off by a mean 15%, 16% and 15%, or with signs 15%, 16% and 15% (mark 10%). That misses.", "Undoped oxides' gaps, mostly optical ones, in HSE06, the dielectric-dependent hybrid, r²SCAN+rVV10, PBEsol and the LDA: 18 values are off by a mean 8%, 6%, 29%, 42% and 40%, or with signs −2.6%, 3.0%, −29%, −42% and −40% (mark 10%); 11 changes are off by 38%, 20%, 38%, 48% and 43% of their mean size (mark 50%); the sign is right in 10, 11, 10, 9 and 10 of 11 (mark 80%). That passes.", "A ferroelectric cell's permittivity is that of one frozen domain. So a dopant or strain that makes it more polar can lower it here, and yet raise it at room temperature, by bringing the Curie point nearer. No such permittivity has a check against measurements.", "A finer k-mesh moved a soft mode's force constant by up to 0.1 eV/Å² in rutile, anatase and SrTiO₃, which is about 3% of a permittivity of 100, and 30% of one of 1,000. Equivalent axes can differ by as much. Four cases were repeated whole on finer meshes, which moved their gaps by under 1%.", "In the first 63 repeats in Quantum ESPRESSO, with other potentials, PBEsol's 1/ε differed by a median 3%. Soft crystals differed more: KTaO₃'s permittivity was about 330 here and 2,500 there, and BaO's 109 and 75.", "A doped cell is one arrangement, and not an average over them. So the arrangement, and the cell's shape, can decide the sign of a change, and of a trend with the share.", "The learned potential slightly favours polar forms. Of the first 135 cells that were searched again from another seed, two ended lower, by 1 and 4 meV per formula unit. "], "doubts": ["Some of these results are doubtful; see the notes after them."], "mean_static_permittivity": {"PBEsol": 64.3, "LDA": 50.7}, "principal_static_permittivities": {"PBEsol": [28.9, 43.9, 120], "LDA": [26.4, 35.6, 90.2]}, "optical_permittivity_along_a_b_c": {"PBEsol": [6.04, 6.64, 6.23], "LDA": [6.08, 6.73, 6.3]}, "along b (the most polarisable axis in PBEsol)": {"static_permittivity's_numerical_range": {"PBEsol": [107, 142], "LDA": [82.7, 108]}, "permittivity_between_fields_of_±1_MV_per_cm": {"PBEsol": 127, "LDA": 80.9}, "polarisation_gained_in_each_field_uC_per_cm2": {"PBEsol": [14.81, 7.57], "LDA": [7.07, 7.07]}, "energy_stored_in_each_field_J_per_cm3": {"PBEsol": [3.79, 3.43], "LDA": [3.31, 3.31]}}, "soft_mode_along_a_b_c_per_cm": {"PBEsol": [250, 58, 316], "LDA": [257, 84, 325]}, "its_share_of_the_ions'_permittivity": {"PBEsol": [0.17, 0.28, 0.17], "LDA": [0.17, 0.32, 0.18]}, "the_cell's_lowest_and_highest_optical_vibration_per_cm": {"PBEsol": [54, 807]}, "gap_eV": {"PBEsol": 1.6, "LDA": 1.54, "HSE06": 2.9, "dielectric-dependent hybrid": 2.89}, "dielectric-dependent_hybrid's_share_of_exact_exchange": 0.158, "space_group": {"r²SCAN+rVV10": "Cm, with a polar distortion", "PBEsol": "P1, with a polar distortion", "LDA": "Cm, with a polar distortion"}, "a_b_c_A": {"PBEsol": [3.779, 3.811, 10.206], "LDA": [3.746, 3.767, 10.146]}, "angles_deg": {"PBEsol": [89.9, 89.7, 89.9], "LDA": [90.0, 89.5, 90.0]}, "volume_per_formula_unit_A3": {"PBEsol": 36.74, "LDA": 35.79}, "mean_polar_shift_of_Ti_along_a_b_c_A": {"PBEsol": [0.02, -0.014, 0.063], "LDA": [0.023, 0.0, 0.067]}, "polarisation_of_the_ions'_shifts_by_formal_charges_uC_per_cm2": {"PBEsol": 6.9, "LDA": 7.5}, "changes": {"from": "anatase TiO₂, stress-free", "1000 over the mean static permittivity": {"PBEsol": -3.8, "LDA": -2.7, "methods_agree_on_the_sign": "yes"}, "the permittivity between fields of ±1 MV/cm along the most polarisable axis": {"PBEsol": 64.4, "LDA": 27.8, "methods_agree_on_the_sign": "yes"}, "the gap, in eV": {"PBEsol": -0.54, "LDA": -0.57, "HSE06": -0.79, "dielectric-dependent hybrid": -0.61, "methods_agree_on_the_sign": "yes"}}, "notes_on_the_results": {"doubts": ["In r²SCAN+rVV10 a vibration that carries a dipole is so soft that the static permittivity along b (the most polarisable axis in PBEsol) is uncertain by more than 20%.", "The functionals end in different space groups, which adds to their differences.", "In PBEsol a field of 1 MV/cm seems to switch the cell to another polarisation or form, which may even lie slightly lower, so the permittivity between the fields includes that jump, and may not be reversible.", "In r²SCAN+rVV10, PBEsol and the LDA the cell is polar, so its permittivity may be a frozen ferroelectric's, and far from that at room temperature."]}, "run_times": ["a search with the learned potential PET-MAD (24 atoms): 138 s on 16 vCPUs (AMD EPYC).", "a search with the learned potential PET-MAD (24 atoms): 172 s on 32 vCPUs (Intel Xeon).", "PBEsol relaxation in VASP, 2 runs (24 atoms): 208 to 253 s each on 16 vCPUs (AMD EPYC).", "PBEsol forces on displaced atoms in VASP, 6 runs (24 atoms): 1,012 to 1,552 s each on 16 vCPUs (AMD EPYC).", "r²SCAN+rVV10 relaxation in VASP, 2 runs (24 atoms): 1,068 to 1,223 s each on 16 vCPUs (AMD EPYC).", "PBEsol permittivity and Born charges by perturbation theory in VASP, 2 runs (24 atoms): 643 to 732 s each on 16 vCPUs (AMD EPYC).", "r²SCAN+rVV10 forces on displaced atoms in VASP, 3 runs (24 atoms): 611 to 1,225 s each on 16 vCPUs (AMD EPYC, Intel Xeon).", "r²SCAN+rVV10 relaxation under constant forces in VASP, 3 runs (24 atoms): 617 to 1,362 s each on 16 vCPUs (AMD EPYC).", "r²SCAN+rVV10 levels on a fine mesh in VASP (24 atoms): 680 s on 16 vCPUs (AMD EPYC).", "PBEsol relaxation under constant forces in VASP, 2 runs (24 atoms): 241 to 480 s each on 16 vCPUs (AMD EPYC).", "PBEsol levels on a fine mesh in VASP, 2 runs (24 atoms): 267 to 290 s each on 16 vCPUs (AMD EPYC, Intel Xeon).", "LDA relaxation in VASP (24 atoms): 358 s on 16 vCPUs (AMD EPYC).", "LDA forces on displaced atoms in VASP, 2 runs (24 atoms): 80 to 746 s each on 16 vCPUs (AMD EPYC, Intel Xeon).", "LDA permittivity and Born charges by perturbation theory in VASP (24 atoms): 710 s on 16 vCPUs (AMD EPYC).", "LDA relaxation under constant forces in VASP (24 atoms): 232 s on 16 vCPUs (Intel Xeon).", "LDA levels on a fine mesh in VASP (24 atoms): 302 s on 16 vCPUs (AMD EPYC).", "HSE06 single point in VASP (24 atoms): 706 s on 32 vCPUs (Intel Xeon).", "dielectric-dependent hybrid single point in VASP (24 atoms): 805 s on 32 vCPUs (AMD EPYC)."]}